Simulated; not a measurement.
{"formula": "ZrTi2Mn", "space_group": "P4/mmm", "property": "magnetic ground state among collinear orders", "method": {"name": "r²SCAN", "program": "dft", "known_error": "On metals of V to Ni other than oxides and halides in our tests, it told rightly whether a magnet has a net moment or is an antiferromagnet in 82 of 96, made strong magnets' net moments 14% too large on average, and gave moments to 13 of 22 that have no magnetic order. Its competing phases and elements may have used any of our builds. Put on one zero, their energies agreed within 0.13 meV per atom in nine of ten, but about one magnetic run in fifty ended in another state."}, "structure": {"cell": {"a": 3.025, "c": 7.265}, "sites": [["Zr", "1a", 0, 0, 0], ["Ti", "2h", 0.5, 0.5, 0.3081], ["Mn", "1b", 0, 0, 0.5]], "relaxed_in": "r²SCAN", "starting_structure": "a calculated one from the Alexandria database"}, "values": {"magnetic_order": "none", "kind_of_order_is_decided_in_this_method": true, "net_moment_μB_per_formula_unit": 0.0}, "ground_state": {"method": "r²SCAN", "program": "dft", "energy_above_hull_meV_per_atom": 60}, "notes_on_the_results": {"notes": ["This is the lowest state found from 11 collinear starts. With the two compared states relaxed and with the full k-points, this state lies 78 meV per Mn below the state whose large Mn spins are parallel."]}}